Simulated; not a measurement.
{"formula": "Na3Np4O12", "space_group": "C2/c", "property": "refractive index and optical absorption", "method": {"name": "r²SCAN by independent particles, moved to HSE06's gap, without excitons, local fields, phonons or spin–orbit coupling", "program": "dft", "known_error": "We have no test on magnets, and in our tests on 54 other crystals with direct gaps over 1.2 eV, it missed the refractive index measured below the gap by 3% on average."}, "notes": ["Spin–orbit coupling, which is left out, splits a partly filled f shell, and may change the gap and this spectrum markedly.", "The onsets share the error of HSE06's gap. We have no test on such magnets, and in our tests on four magnetic dioxides of actinides HSE06 missed the measured gap by 0.3 eV on average.", "Coordinates of k are in the reciprocal axes of the conventional cell.", "The remaining notes are on the crystal's structure and ground state.", "A partly filled 5f shell has several states in r²SCAN, and a calculation can end in one that is up to 0.1 eV per atom above the lowest, with another gap and another ranking of the magnetic orders. An order of the 5f electrons can distort a crystal far more here than it really does: in our tests it strained a cubic one by 3.5%.", "The ground state's moments on neptunium are the spins alone, without the orbital moments that spin–orbit coupling brings. The real moments on neptunium, and their order, may be quite different, or they may vanish.", "r²SCAN puts the filled 5f levels of neptunium too high and the empty ones too low, so the real gap may be much wider than r²SCAN's, as it was by 1.5 to 2 eV in our tests of three dioxides.", "With spin–orbit coupling a gap in r²SCAN is usually too narrow, so it needn't be nearer the real one than the gap without.", "r²SCAN can choose the wrong magnetic order, or give one to a crystal that really has none."], "caution": "Some of these results are doubtful; see the notes after them.", "values": {"refractive_index_at_long_wavelengths": 2.07, "electronic_permittivity": 4.28, "refractive_index_at_589_nm": 2.15, "refractive_index_at_589_nm_by_polarisation": {"at 20° from a": 2.09, "along b": 2.18, "at 20° from c": 2.19}, "birefringence_at_long_wavelengths": 0.091, "birefringence_at_589_nm": 0.104, "abbe_number": 14, "onset_of_direct_absorption_at_1_per_μm_eV": 2.9, "onset_above_band_gap_eV": 0.1, "onset_of_direct_absorption_at_10_per_μm_eV": 3.39, "direct_absorption_at_589_nm_per_μm": 0, "efficiency_of_an_ideal_solar_cell_0.5_μm_thick_by_direct_absorption_percent": 5.9}, "structure": {"cell": {"a": 11.782, "b": 8.281, "c": 11.572, "beta": 90.45}, "sites": [["Na", "4c", 0.25, 0.25, 0], ["Na", "4d", 0.25, 0.25, 0.5], ["Na", "4e", 0, 0.2473, 0.25], ["Np", "4a", 0, 0, 0], ["Np", "4b", 0, 0.5, 0], ["Np", "8f", 0.2483, 0.0039, 0.7506], ["O", "8f", 0.0474, 0.2332, 0.9983], ["O", "8f", 0.0909, 0.4502, 0.3651], ["O", "8f", 0.0923, 0.0474, 0.3623], ["O", "8f", 0.1558, 0.0501, 0.6073], ["O", "8f", 0.1594, 0.461, 0.606], ["O", "8f", 0.2423, 0.246, 0.2094]], "relaxed_in": "r²SCAN", "starting_structure": "a calculated one from the Alexandria database"}, "ground_state": {"method": "r²SCAN", "program": "dft", "energy_above_hull_meV_per_atom": 55, "magnetic_order": "antiferromagnetic"}, "notes_on_the_results": {"notes": ["Every transition is moved up by 1.82 eV, which makes the least direct gap 2.80 eV, as in HSE06. That is also its band gap.", "The transition across r²SCAN's least direct gap, at the zone-boundary point k = (1, 0, 0), is forbidden or nearly so: its Kane energy 2|p|²/m is under 0.01 eV. No transition at that point up to 3.0 eV higher has a mean Kane energy of 1 eV.", "The polarisations' onsets lie close together: their spread, from where one reaches 1 per μm to where all do, is 0.02 eV.", "Up to 10 eV, the mean ε₂, smoothed by 0.1 eV, has peaks of 1.2 at 3.6 eV and 5.3 at 7.7 eV.", "Sunlight (AM1.5G) offers 3.1 mA/cm² above the band gap of 2.80 eV, of which a film 500 nm thick on a mirror, with no reflection at its front, absorbs 2.6. With only the radiative loss of a perfect absorber with that gap, a film's efficiency would be 5.9%. That is as uncertain as the absorption near the edge.", "The shift exceeds the gap that it corrects, so the strength of the absorption near the edge is uncertain. Where that absorption is strong, the index is uncertain too, even at long wavelengths. In a magnet one shift for all transitions is crude, and those within an ion's own shell, which colour many such crystals, are missing. With Np, spin–orbit coupling could lower the edge by anything from almost nothing to about 1.2 eV, and no value from this spectrum is corrected for that. If p, d or f levels of Np form a band edge, spin–orbit coupling mixes them, which can brighten a weak or forbidden transition, though not one that parity forbids. r²SCAN misplaces the f levels of Np, so the transitions from or to them are unreliable.", "The remaining notes are on the crystal's structure and ground state.", "The crystal's relaxation began in space group Im-3 with 19 atoms in the primitive cell, and didn't keep that symmetry.", "Against the structure on which the magnetic orders were first compared, the lowest one's relaxation strains the crystal by up to 1.5% and shifts atoms by up to 0.20 Å.", "The ground state's band edges weren't searched for again with spin–orbit coupling, so its gap with that may be too wide."]}, "run_times": {"this_property": ["HSE06 single point with band energies, with its SCF unconverged (38 atoms, 16 k-points, bands at 5 k-points, spin-polarised): 4.5 min on 32 vCPUs (Intel Xeon).", "HSE06 single point with band energies, 2 runs (38 atoms, 16 k-points, spin-polarised): 39 min (bands at 5 k-points) and 44 min (bands at 6 k-points) on 32 vCPUs (Intel Xeon).", "PBEsol+U single point, 2 runs (38 atoms, 4 k-points, spin-polarised): 77 s to 9.9 min each on 4 vCPUs (Intel Xeon).", "PBEsol+U search for the lowest filling of the orbitals (38 atoms, 4 k-points, spin-polarised, light settings): 15 min on 4 vCPUs (Intel Xeon).", "r²SCAN single point with independent-particle optics, 2 runs (38 atoms, 75 k-points, spin-polarised): 27 min (1 k-point for the optics, 145 empty bands) and 3.0 h (214 empty bands, k·p interpolation between the k-points) on 16 vCPUs (Intel Xeon).", "Together these used 104 vCPU-hours."]}}